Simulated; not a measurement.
{"formula": "Sr2ZnS3", "space_group": "Pnma", "property": "effective masses", "method": {"name": "r²SCAN without spin–orbit coupling or phonons, as the bare bands' conductivity masses, averaged over each edge's carriers at 300 K", "program": "The DFT code and BoltzTraP2 26.3.1", "known_error": "In our tests against HSE06 with spin–orbit coupling, r²SCAN's mean masses were 8% off for the electrons of 12 semiconductors and 13% off for the holes of nine, which were mostly too light."}, "notes": ["A carrier's mass is the harmonic mean over directions.", "The distance to the next band is the least at one k-point, among the states within 0.1 eV of the edge.", "The remaining notes are on the crystal's structure and ground state.", "The gap in r²SCAN is typically 20 to 30% too narrow, by our tests."], "values": {"electron_mass_mₑ": 0.48, "electron_masses_by_direction_mₑ": {"along b": 0.28, "along a": 0.59, "along c": 1.0}, "electron_density_of_states_mass_mₑ": 0.53, "effective_density_of_conduction_states_at_300_K_per_cm3": 9.8e+18, "conduction_bottom_at": "Γ", "distance_to_the_next_conduction_band_eV": 0.05, "hole_mass_mₑ": 1.3, "hole_masses_by_direction_mₑ": {"along c": 1.0, "along a": 1.1, "along b": 2.6}, "hole_density_of_states_mass_mₑ": 1.7, "effective_density_of_valence_states_at_300_K_per_cm3": 5.5e+19, "valence_top_at": "Γ", "distance_to_the_next_valence_band_eV": 0.0}, "structure": {"cell": {"a": 8.481, "b": 4.072, "c": 16.438}, "sites": [["Sr", "4c", 0.0804, 0.25, 0.2149], ["Sr", "4c", 0.2424, 0.25, 0.9579], ["Zn", "4c", 0.128, 0.25, 0.6338], ["S", "4c", 0.0061, 0.25, 0.4006], ["S", "4c", 0.1812, 0.25, 0.7737], ["S", "4c", 0.3737, 0.25, 0.5719]], "relaxed_in": "r²SCAN", "starting_structure": "a calculated one from the Materials Project"}, "ground_state": {"method": "r²SCAN", "program": "dft", "energy_above_hull_meV_per_atom": 36, "magnetic_order": "none"}, "run_times": {"this_property": ["r²SCAN single point with band energies, 6 runs (24 atoms, 16 k-points): from 8 s (bands at 28 k-points) to 40 s (bands at 320 k-points) on 16 vCPUs, summing to 2.4 min.", "BoltzTraP2, band interpolation and Boltzmann transport (24 atoms, 10 bands, 576 irreducible k-points): 9 s on 4 vCPUs (AMD EPYC).", "Together these used 39 vCPU-minutes."]}}